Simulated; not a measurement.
{"film": "CoSi2", "face": "CoSi₂(110)", "precursor": "CoCp(CO)2", "co_reactants": ["Si2Cl6", "H2"], "abbreviations": {"CpH": "cyclopentadiene, C5H6", "Cp": "cyclopentadienyl, C5H5"}, "about": "A calculated cycle of thermal atomic layer deposition (ALD), in growth on one face of the film itself, so it says nothing of nucleation on another material. Its values are calculated, and use a measurement only where they say so. The precursor and the process may never have been tried, and volatility wasn't calculated. * marks an adsorbed species, (g) a gas and (s) a solid. Formulas show which atoms are joined, and no multiple bonds.", "caveat": "In rev-vdW-DF2's tests of this slab with Cl, CO and an adatom, a finer k-mesh than the energies' moved an energy of adsorption by up to 0.03 eV (1.8%), a wider cell (where the site was the same) by 0.02 eV (1.3%), and more held layers by 0.03 eV (1.8%), where the percentages are of those energies' mean size.", "series": ["Thermal ALD on CoSi₂(110) with Si2Cl6 and then H2, in which the metal's precursor changes", "Thermal ALD on CoSi₂(110) from CoCp(CO)2, in which the co-reactant changes", "Thermal ALD from CoCp(CO)2 and Si2Cl6 and then H2, in which the film or its face changes"], "conditions": "CoCp(CO)2 at 10 Pa for 2 s, then Si2Cl6 at 100 Pa for 10 s, then H2 at 100 Pa for 10 s, each followed by 5 s in vacuum.", "method": {"slab": "The slab was cut from the crystal at rev-vdW-DF2's lattice (a = 5.349 Å), and is 7.6 Å thick, with its lowest 60% of atoms held and Co and Si outermost. In rev-vdW-DF2 its surface energy is 16% above that of the lowest face that was tried, (111), at chemical potentials midway between those of the film's equilibria with its two neighbouring solids.", "dft": "Plane-wave PAW DFT in our DFT code. Each adsorbed fragment and each step was calculated alone on a slab about 11 to 14 Å wide. Learned potentials proposed poses and paths, and rev-vdW-DF2 gave the structures and the adsorbates' harmonic vibrations. r²SCAN+rVV10, optB88-vdW and RPBE are single points on those. optB88-vdW is close kin to rev-vdW-DF2, so their agreement shows little. RPBE has no dispersion, and can leave a molecule unbound on those structures, which acts as a false barrier to its landing, so its kinetics means little for bulky precursors.", "network": "The steps were listed by rule: the loss of each ligand, the scissions of small fragments, chosen transfers of H and of ligands, and the ways to volatile products. A step outside that list may be faster. A metal complex or silane that any of our cycles doses is taken only in the pose in which it lands, even where a step makes it on the face. Some have a form that is lower by 0.2 to about 2 eV, so such a step can be far too slow. A larger ligand breaks down only by the one or two routes that a rough search with the learned potential PET-MAD found easiest, and takes H in one order. That choice matters: for one Ru precursor, adding other cycles' carbon fragments cut the growth 7 to 600 times, and the precursor's own deposition thousands of times.", "rates": "Harmonic transition-state theory, on the adsorbates' own modes less a saddle's lowest, with those under 50 cm⁻¹ raised to that, and ideal gases with their full entropy. There's no tunnelling, and equivalent paths count once. Diffusion and a molecule's landing in its adsorbed state are assumed to have no barrier. An atom joins or leaves a solid, with no barrier, as a bare adatom. On a flat face a lone one usually lies well above the solid, so the last ligand may leave more easily at a real step or island. A metal atom can also do so with one of the face's O, as at a kink, and in a further run with one halogen. Either can give etching, which may or may not be real. Where DFT's layers of a compound film's own elements, or of Al or Zn, gather into islands, atoms also pass straight between those and the solids, which can speed etching as well as growth, though a step's values are a lone adatom's. Other atoms first have to leave theirs.", "simulation": "Our own mean-field rate equations, with 15 sites a nm² and nothing fitted to measurements, ran from the clean face for up to 100 cycles. Residues can go on building up for thousands, so even a growth that isn't marked as still changing may later fall, or stop. By-products never return, one with a metal, Si or B but no C or H leaves no faster than its vapour pressure in that functional allows (where it isn't also a reactant, and the calculated solids and 100 Pa of O2 can make it up; RPBE's is often many powers of ten above the others', and can give false etching), and the face keeps its structure. In a cycle, residues stay on top and block the face, and a solid that their chemical potentials favour is only noted. The precursor was also run by itself, on the steps that all its cycles on this face share, and once more with its metal's carbides, nitrides, oxides and phosphides free to grow and one atomic layer of the film within reach. Any carbon of its own can also become graphite, with no barrier, in a third such run, and in no other. In those three its own O, and its N except on a nitride, are crowded as its other fragments are. No other solid has a surface of its own, so the model can miss the growth of an oxide that ends a real window. The cycles ended sooner only where they repeated exactly, or were very slow to integrate. Any others are marked as still changing if their deposit varied by over 5% plus 0.005 atoms a nm² in the last 30, unless they swing. A swing's mean can depend on the time steps. The metal and each calculated compound of the film's two elements can grow, with no barrier to nucleation or to mixing, though a bare metal atom reaches a compound only through its pure solid, and one atomic layer of the earlier film can react in each cycle, or in the whole of a reactant's run by itself. Many windows rest on that depth. Si or B that nothing takes up stays adsorbed, so its dose limits itself by assumption. Bare foreign adatoms that are under 1e-20 a site name no solid, unless the face also holds islands of them, or bare carbon chains.", "crowding": "A fragment's binding weakens as in DFT's layers of it, or of one with the same two or more atoms other than H, and steeply beyond the densest, which a small cell can make too sharp for a large ligand. Any other, and NH3, is raised by the layer's spreading pressure times its van der Waals footprint, and if it's volatile by at most its binding. Any attraction in DFT's layers is left out, unless single atoms gather into islands. A gas with a calculated vapour pressure counts as volatile above 1e-4 Pa, a sharp switch that can itself start or stop the growth. Only this cycle's own layers lend their curves, so another cycle on this face may crowd the same fragment differently. A molecule that may lie on top of the layer takes almost no room, so one that evaporates slowly can pile up past a layer. A metal complex's saddle is raised as its reactants are, and any other by the mean of its two sides. There are no hydrogen bonds between unlike species, so NH3 and H2O are hindered too much. In 5678 of our rev-vdW-DF2 calculations of a fragment or a saddle in a layer of another, made after this rule was chosen, the mean rise was 0.52 eV, and 0.80 eV by this rule, whose mean error was 0.50 eV (77% of the rises' mean size). 40% of those layers were of O, CO, Cl or F, and 75% on pure metals. A full layer can jam, since a step's products need their whole size in it, which can give a false lack of growth. Growth can be very sensitive to those sizes: making one residue 7% smaller cut one cycle's a hundredfold, and giving fragments that differ only in H their own sizes, in place of one, moved some onsets by over 200 K, in several functionals alike. The model also assumes that H crowds only H, that bare metal atoms crowd only each other, that a co-reactant's own O, N, halogen, Si, B, Al or Zn species crowd only each other (but for O beside a halide or oxide precursor), and that all the rest crowd each other. In DFT's layers those groups do crowd each other. The assumption stands in for a real layer's defects and for reactions on top of it, so the groups' amounts can add up to more than a real face holds. One further run has a single group. Where a layer was calculated in two cells, and its lone fragment binds more strongly in the wider one than in the narrower, that gain is left out, as is any smaller repulsion."}, "checks_against_measurements": ["This model missed our pass mark against published processes (70% of each outcome right, and temperatures within 50 K, better than guessing their median and 75% in order). So did an earlier version, whose cases guided its changes. It ran at its own doses, on flat faces, and is fitted to no case, but wasn't built blind to any. Growth counted, self-limited or not, at any temperature that the paper tried, unless one foreign solid stayed favoured. The figures are rev-vdW-DF2's. Its new cases are too few for a pass. Of 6 processes that grew the metal, it grew it in 3, but all of those are just old cases with one more dose. In 6 that grew an oxide or a nitride, it grew no metal, but nothing else either. For 7 precursors, its temperatures of decomposition were a mean 219 K from the published ones (42% of the absolute temperature; +162 K with its sign), or 120 K (23%; +40 K) if their carbon can become graphite, against 85 K for guessing their median. Many of the published ones are only upper bounds, and one is disputed. On the old cases, which are no test of the changes, it grew the metal in 19 of the 24 that did (RPBE in 4, and rev-vdW-DF2 in 2 if every adsorbate crowds every other), and wrongly in 3 of the 11 that didn't. It was off by 78 K (16%; +58 K) in 18 lowest reported temperatures of growth, against 47 K for guessing, and by 267 K (50%; +255 K) in 8 of decomposition, or 126 K (24%; +37 K) with graphite, against 86 K. Temperatures outside 50 to 650 °C count as those ends, and without graphite 9 of the 15 precursors didn't decompose below 650 °C. Most of the processes that grew the metal burn the ligands of Ru, Rh or Ir, and none confirms the model's growth from a chloride, or of a silicide or an aluminide.", "The model also missed our pass mark on published processes for Co, Cu, Ni, Pt, W and four nitrides, with no silicide or aluminide among them. They were listed beforehand, but the model was then changed after runs on closely related cycles, and a few weren't calculated. In rev-vdW-DF2 it grew the metal in 13 of 15 that did (7 if every adsorbate crowds every other, and 4 in RPBE), though two of those were only a Cu precursor's own decomposition. The count stayed at 13 until more of nitrogen's steps were added, which made it 14, but that came after these results had been seen, so the gain is no test. It grew the metal in just 2 of 12 more that had been set aside as poorer tests. It grew a conducting nitride in 2 of 10 that did, and only from 450 °C. Of 28 that gave an oxide, another nitride or nothing, it wrongly grew the conductor in 11 (4 with that crowding), and nothing in 14. With O₂ or O₃ as the only co-reactant, all 12 processes of Co, Cu, Ni and W really gave oxides, but it gave the metal in 7. It was off by a mean 122 K (23% of the absolute temperature; +89 K with its sign) in 11 lowest reported temperatures of growth, most of all on the nitrides, against 79 K for guessing their median. In 11 temperatures of decomposition, many only bounds and none on Cu or Ni, it was off by 264 K (51%; +264 K), or 135 K (26%; +84 K) with graphite, against 66 K. Those figures count as 650 °C the 2 that didn't grow below that, and the 7 that didn't decompose (1 with graphite).", "Against the tabulated enthalpies of 26 whole reactions of 12 precursors (halides, carbonyls and RuO₄), for each molecule of precursor, the mean absolute error was 1.57 eV (47% of the mean size) in rev-vdW-DF2, 1.59 (47%) in r²SCAN+rVV10, 1.94 (57%) in optB88-vdW and 1.76 (52%) in RPBE. Every one was too far uphill in every method, so the methods' spread doesn't show this error. VASP repeated three of them in all but RPBE, and was a further 0.05 to 0.36 eV uphill (2% to 13% of the error). In rev-vdW-DF2, 93 differences between them of over 0.3 eV (5.1 on average) were 15% off, and 95% had the right sign. So rev-vdW-DF2 missed our pass mark (0.5 eV and 15%). For 3 that burn two precursors' ligands, the mean absolute error was 5.53 eV (8.9% of the mean size) in rev-vdW-DF2, 4.46 (7.1%) in r²SCAN+rVV10, 5.67 (9.1%) in optB88-vdW and 4.88 (7.8%) in RPBE. So rev-vdW-DF2 missed our pass mark (the same).", "Against 15 barriers of small molecules on Ru, Rh, Ir and NiAl, derived from measurements (three are those of functionals that match molecular beams, one of them RPBE), the mean absolute error was 0.41 eV (46% of the mean size) in rev-vdW-DF2, 0.50 (55%) in r²SCAN+rVV10, 0.35 (39%) in optB88-vdW and 0.16 (18%) in RPBE. On average rev-vdW-DF2 put the 7 from the gas 0.56 eV (77%) too low, the 5 splittings on the surface 0.29 eV (31%) too low and the 3 recombinations 0.28 eV (22%) too high. In rev-vdW-DF2, 29 differences between them of over 0.2 eV (0.87 on average) were 58% off, and 86% had the right sign. So rev-vdW-DF2 missed our pass mark (0.2 eV and 25%, with differences under 50% off and 85% right in sign). RPBE met it. Trends between faces are barely tested. No measured case had a halogen, a precursor or a large ligand, or was on Mo or a silicide.", "Against 9 binding energies of H, O and small molecules on Ru, Rh and Ir, derived from measurements, the mean absolute error was 0.33 eV (29% of the mean size) in rev-vdW-DF2, 0.49 (43%) in r²SCAN+rVV10, 0.33 (29%) in optB88-vdW and 0.29 (25%) in RPBE. In rev-vdW-DF2, all of them were too strong. RPBE's error is mostly that of NH₃ and two alkanes, which it binds too weakly or not at all. In rev-vdW-DF2, 7 differences between them of over 0.2 eV (0.61 on average) were 25% off, and 100% had the right sign. So rev-vdW-DF2 missed our pass mark (0.2 eV and 25%, with differences under 50% off and 85% right in sign). Trends between faces are barely tested. No measured case had a halogen, a precursor or a large ligand, or was on Mo or a compound."], "this_network": {"fragments": 92, "steps": {"with a saddle": 130, "with no saddle on their lowest proposed path": 2, "with an estimated top": 1, "dropped, since a fragment of theirs falls apart by itself": 2}, "layers": 18}, "how_steps_are_given": "Each functional's list is the reaction energy and the barrier (electronic, in eV), and log10 of the rate constant per second at 200, 300 and 400 °C. All are for the bare face, and count from reactants that lie apart, so crowding changes them. A rate is the constant times each reactant's coverage, and a landing's is for one site at its dose's pressure. The bonds and the prefactor are rev-vdW-DF2's, and the prefactor goes with the electronic barrier at 300 °C. The lists of fastest steps rank only scissions, chosen transfers and desorption, and not additions or most other reverse steps, which may be faster.", "cycle": {"simulation": "rev-vdW-DF2's at 300 °C", "outcome": "self-limited growth, off the film's composition, with solid C favoured", "its last cycle's balance for each Co atom, to two figures, without traces but with side reactions, which an endless supply of gas can make huge": "CoCp(CO)2(g) + 0.51 H2(g) → Co(s) + 0.99 CpH(g) + 2 CO(g)", "route": "One closed route along that cycle's net flows, for one unit of Co. Others run beside it, so its net reaction needn't be the balance. On balance this route takes up no Si2Cl6.", "net": {"reaction": "CoCp(CO)2(g) + 1/2 H2(g) → Co(s) + CpH(g) + 2 CO(g)", "electronic energy, and free energy at 200, 300 and 400 °C with each gas at 1 bar, in eV": {"rev-vdW-DF2": [1.75, 0.6, 0.37, 0.14], "r²SCAN+rVV10": [1.68, 0.53, 0.29, 0.07], "optB88-vdW": [1.67, 0.52, 0.28, 0.06], "RPBE": [1.48, 0.33, 0.1, -0.13]}, "agreement": "The functionals agree on the sign at 300 °C, where they differ by up to 0.27 eV, or 104% of its mean size.", "by_other_methods": {"about": "Enthalpy at 298 K, partly from measurement. The gases and the solid's free atoms are in each method, in Gaussians, with rev-vdW-DF2's vibrations. The atoms condense by their elements' measured enthalpies of sublimation (CRC Handbook, 2000), and a compound forms from its elements in rev-vdW-DF2. It has no spin–orbit coupling, whose lowering of a heavy atom would put deposition further downhill. No rate or simulation uses it. Against the tabulated enthalpies of 12 reductions of gaseous halides and oxides by H₂, the mean absolute error was 0.46 eV (20% of the mean size) in ωB97M-V, 0.55 (23%) in ωB97M(2) and 0.35 (15%) in CCSD(T). So ωB97M-V missed our pass mark (0.5 eV and 15%). On the 26 reactions by which the slabs' methods were checked, the mean absolute error was 0.72 eV (21% of the mean size) in ωB97M-V, 0.85 (25%) in ωB97M(2) and 0.32 (9.4%) in CCSD(T). On the 3 that burn ligands, the mean absolute error was 1.68 eV (2.7% of the mean size) in ωB97M-V, 1.68 (2.7%) in ωB97M(2) and 0.32 (2.1%) in CCSD(T) (on the 1 that gave a value). No scored case had Rh or Ir. The double hybrid ωB97M(2) can break down on Ni and Co complexes: it gives 4.0 eV for Ni(CO)4 → Ni + 4 CO, over twice CCSD(T)'s 1.9. No scored case had Co.", "enthalpy_at_25_°C_eV": {"ωB97M-V": -0.13, "ωB97M(2)": 2.96}}}, "doses": [{"dose": "CoCp(CO)2", "sum": "CoCp(CO)2(g) → Co(cyclo[CCHCHCHCH])* + 2 CO(g) + 1/2 H2(g)", "steps": [{"step": "CoCp(CO)2(g) → CoCp(CO)2*", "rev-vdW-DF2": [-1.81, 0.0, 3.8, 3.7, 3.7], "r²SCAN+rVV10": [-2.11, 0.0, 3.8, 3.7, 3.7], "optB88-vdW": [-1.82, 0.0, 3.8, 3.7, 3.7], "RPBE": [-0.28, 0.0, 1.3, 0.9, 0.6]}, {"step": "CoCp(CO)2* → CoCp(CO)* + CO*, with no saddle by assumption", "note": "Many starts of CoCp(CO)2* fell apart as they relaxed on the learned potential PET-MAD, so the simulation lets it split and rejoin with no saddle, beside any path that has one. DFT didn't test that.", "reaction_energy_eV": {"rev-vdW-DF2": -1.24, "r²SCAN+rVV10": -1.34, "optB88-vdW": -1.21, "RPBE": -1.46}}, {"step": "CoCp(CO)* → Co(Cp)* + CO*", "rev-vdW-DF2": [-0.5, 0.61, 6.3, 7.4, 8.2], "r²SCAN+rVV10": [-0.5, 0.77, 4.6, 6.0, 7.0], "optB88-vdW": [-0.33, 0.54, 7.0, 8.0, 8.7], "RPBE": [-0.25, 0.61, 6.3, 7.5, 8.2], "bonds_at_the_saddle": "Co–C 2.36 Å", "log10_prefactor": 12.8}, {"step": "Co(Cp)* → Co(cyclo[CCHCHCHCH])* + H*", "rev-vdW-DF2": [0.21, 1.02, 4.3, 6.0, 7.2], "r²SCAN+rVV10": [0.16, 1.04, 4.1, 5.8, 7.0], "optB88-vdW": [0.05, 1.0, 4.5, 6.1, 7.3], "RPBE": [0.08, 0.93, 5.3, 6.8, 7.9], "bonds_at_the_saddle": "C–H 1.80 Å", "log10_prefactor": 15.0}, {"step": "CO* → CO(g)", "times": "2", "rev-vdW-DF2": [1.72, 1.72, -1.8, 1.2, 3.3], "r²SCAN+rVV10": [1.85, 1.85, -3.2, 0.1, 2.4], "optB88-vdW": [1.71, 1.71, -1.7, 1.3, 3.4], "RPBE": [1.39, 1.39, 1.7, 4.1, 5.8], "log10_prefactor": 16.3}, {"step": "2 H* → H2*", "times": "1/2", "rev-vdW-DF2": [0.13, 0.34, 10.7, 11.4, 11.8], "r²SCAN+rVV10": [0.29, 0.49, 9.2, 10.1, 10.7], "optB88-vdW": [0.09, 0.34, 10.7, 11.4, 11.8], "RPBE": [0.07, 0.31, 11.1, 11.7, 12.1], "bonds_at_the_saddle": "H–H 1.38 Å", "log10_prefactor": 14.4}, {"step": "H2* → H2(g)", "times": "1/2", "rev-vdW-DF2": [0.39, 0.39, 11.3, 11.8, 12.2], "r²SCAN+rVV10": [0.52, 0.52, 9.9, 10.7, 11.2], "optB88-vdW": [0.36, 0.36, 11.6, 12.1, 12.4], "RPBE": [0.22, 0.22, 13.0, 13.1, 13.1], "log10_prefactor": 15.3}]}, {"dose": "H2", "sum": "Co(cyclo[CCHCHCHCH])* + H2(g) → Co(s) + CpH(g)", "steps": [{"step": "H2(g) → H2*", "rev-vdW-DF2": [-0.39, 0.0, 5.8, 5.7, 5.7], "r²SCAN+rVV10": [-0.52, 0.0, 5.8, 5.7, 5.7], "optB88-vdW": [-0.36, 0.0, 5.8, 5.7, 5.7], "RPBE": [-0.22, 0.0, 5.7, 5.5, 5.3]}, {"step": "H2* → 2 H*", "rev-vdW-DF2": [-0.13, 0.21, 12.0, 12.3, 12.5], "r²SCAN+rVV10": [-0.29, 0.2, 12.2, 12.5, 12.7], "optB88-vdW": [-0.09, 0.25, 11.7, 12.0, 12.3], "RPBE": [-0.07, 0.24, 11.8, 12.1, 12.3], "bonds_at_the_saddle": "H–H 1.38 Å", "log10_prefactor": 14.2}, {"step": "Co(cyclo[CCHCHCHCH])* + H* → Co(Cp)*", "rev-vdW-DF2": [-0.21, 0.81, 5.2, 6.6, 7.7], "r²SCAN+rVV10": [-0.16, 0.88, 4.4, 6.0, 7.1], "optB88-vdW": [-0.05, 0.95, 3.6, 5.4, 6.6], "RPBE": [-0.08, 0.85, 4.7, 6.3, 7.3], "bonds_at_the_saddle": "C–H 1.80 Å", "log10_prefactor": 13.7}, {"step": "Co(Cp)* + H* → Co* + CpH*", "note": "Its top is the highest of several saddles.", "rev-vdW-DF2": [-0.64, 0.93, 4.6, 6.3, 7.5], "r²SCAN+rVV10": [-0.63, 1.08, 3.0, 4.9, 6.3], "optB88-vdW": [-0.74, 0.91, 4.9, 6.5, 7.6], "RPBE": [-0.81, 0.79, 6.1, 7.5, 8.5], "bonds_at_the_saddle": "Co–C 2.21 Å, C–H 1.47 Å", "log10_prefactor": 14.4}, {"step": "CpH* → CpH(g)", "rev-vdW-DF2": [1.58, 1.58, 2.4, 5.2, 7.1], "r²SCAN+rVV10": [1.9, 1.9, -1.0, 2.4, 4.8], "optB88-vdW": [1.51, 1.51, 3.2, 5.8, 7.7], "RPBE": [0.4, 0.4, 13.0, 13.1, 13.1], "log10_prefactor": 19.1}, {"step": "Co* → Co(s)", "reaction_energy_eV": {"rev-vdW-DF2": 1.18, "r²SCAN+rVV10": 1.08, "optB88-vdW": 1.07, "RPBE": 1.26}}]}]}, "competing_reactions": {"fastest_steps_of_each_reactant_and_ligand": {"CoCp(CO)2*": [{"step": "CoCp(CO)2* → CoCp(CO)* + CO*, with no saddle by assumption", "values": "as above"}, {"step": "CoCp(CO)2* → Co(CO)2* + (Cp)*", "rev-vdW-DF2": [-0.62, 0.33, 10.1, 10.8, 11.2], "r²SCAN+rVV10": [-0.67, 0.3, 10.5, 11.1, 11.4], "optB88-vdW": [-0.61, 0.29, 10.6, 11.2, 11.5], "RPBE": [-0.66, 0.21, 11.5, 11.9, 12.2], "bonds_at_the_saddle": "Co–C 2.85 Å", "log10_prefactor": 13.7}, {"step": "CoCp(CO)2* → CoCp(CO)* + CO*", "rev-vdW-DF2": [-1.24, 0.38, 9.1, 9.8, 10.3], "r²SCAN+rVV10": [-1.34, 0.5, 7.8, 8.7, 9.3], "optB88-vdW": [-1.21, 0.33, 9.6, 10.2, 10.6], "RPBE": [-1.46, 0.45, 8.3, 9.2, 9.7], "bonds_at_the_saddle": "Co–C 2.19 Å", "log10_prefactor": 13.1}, {"step": "CoCp(CO)2* → CoCp(CO)2(g)", "rev-vdW-DF2": [1.81, 1.81, -0.7, 2.6, 4.8], "r²SCAN+rVV10": [2.11, 2.11, -3.9, -0.1, 2.6], "optB88-vdW": [1.82, 1.82, -0.8, 2.5, 4.8], "RPBE": [0.28, 0.28, 13.0, 13.1, 13.1], "log10_prefactor": 18.4}], "Si2Cl6*": [{"step": "Si2Cl6* → Si2Cl6(g)", "rev-vdW-DF2": [0.58, 0.58, 11.5, 12.4, 12.9], "r²SCAN+rVV10": [0.68, 0.68, 10.5, 11.5, 12.2], "optB88-vdW": [0.75, 0.75, 9.7, 10.9, 11.7], "RPBE": [-0.61, 0.0, 13.0, 13.1, 13.1], "log10_prefactor": 17.5}, {"step": "Si2Cl6* → SiCl2SiCl3* + Cl*", "note": "Its top is the highest of several saddles.", "rev-vdW-DF2": [-1.22, 0.36, 8.4, 9.0, 9.5], "r²SCAN+rVV10": [-1.34, 0.43, 7.6, 8.4, 8.9], "optB88-vdW": [-1.11, 0.42, 7.8, 8.5, 9.1], "RPBE": [-0.83, 0.66, 5.2, 6.4, 7.2], "bonds_at_the_saddle": "Cl–Si 2.17 Å", "log10_prefactor": 12.2}, {"step": "Si2Cl6* → 2 SiCl3*", "note": "Its top is the highest of several saddles.", "rev-vdW-DF2": [-1.6, 0.36, 8.3, 9.0, 9.4], "r²SCAN+rVV10": [-1.75, 0.44, 7.5, 8.3, 8.8], "optB88-vdW": [-1.42, 0.42, 7.7, 8.4, 9.0], "RPBE": [-1.22, 0.67, 5.0, 6.2, 7.1], "bonds_at_the_saddle": "Si–Si 2.40 Å", "log10_prefactor": 12.1}], "H2*": [{"step": "H2* → 2 H*", "values": "as above"}, {"step": "H2* → H2(g)", "values": "as above"}], "(Cp)*": [{"step": "(Cp)* → CHCHCHCHCH*", "rev-vdW-DF2": [0.03, 0.83, 5.4, 6.9, 7.9], "r²SCAN+rVV10": [-0.09, 0.69, 6.9, 8.2, 9.0], "optB88-vdW": [0.0, 0.94, 4.3, 6.0, 7.1], "RPBE": [-0.03, 0.84, 5.3, 6.8, 7.9], "bonds_at_the_saddle": "C–C 2.19 Å", "log10_prefactor": 14.2}, {"step": "(Cp)* → cyclo[CCHCHCHCH]* + H*", "rev-vdW-DF2": [0.38, 1.23, 2.4, 4.4, 5.9], "r²SCAN+rVV10": [0.28, 1.17, 3.0, 4.9, 6.3], "optB88-vdW": [0.4, 1.3, 1.6, 3.8, 5.3], "RPBE": [0.31, 1.41, 0.5, 2.8, 4.5], "bonds_at_the_saddle": "C–H 1.82 Å", "log10_prefactor": 15.2}], "CO*": [{"step": "CO* → CO(g)", "values": "as above"}, {"step": "CO* → C* + O*", "rev-vdW-DF2": [-0.12, 2.06, -9.5, -5.8, -3.2], "r²SCAN+rVV10": [-0.36, 2.14, -10.3, -6.5, -3.8], "optB88-vdW": [-0.15, 2.07, -9.5, -5.8, -3.2], "RPBE": [0.16, 2.39, -13.0, -8.6, -5.6], "bonds_at_the_saddle": "C–O 1.78 Å", "log10_prefactor": 12.4}]}, "the_precursor_alone": {"about": "One dose and purge of the precursor on the clean face at 400 °C, in rev-vdW-DF2's simulation.", "gases_given_off_less_taken_up_per_nm2": {"CO(g)": 14, "CoCp(CO)2(g)": -7.3, "H2(g)": 2.7, "C2H2(g)": 1.0, "CH2CHCCH(g)": 0.022}, "left_on_each_nm2": {"Co*": 5.0, "CHCHCCHCH*": 3.2, "cyclo[CH(Si)CHCHCHCH]*": 2.8, "CHCC*": 1.0, "CHCHCHCCH*": 0.14, "Co(cyclo[CCHCHCHCH])*": 0.11}, "one_of_its_routes": "CoSi2(s) + CoCp(CO)2(g) → CoSi(s) + Co* + cyclo[CH(Si)CHCHCHCH]* + 2 CO(g)", "steps": [{"step": "CoCp(CO)2(g) → CoCp(CO)2*", "values": "as above"}, {"step": "CoCp(CO)2* → CoCp(CO)* + CO*, with no saddle by assumption", "values": "as above"}, {"step": "CoCp(CO)* → Co(Cp)* + CO*", "values": "as above"}, {"step": "Co(Cp)* → Co* + (Cp)*", "rev-vdW-DF2": [-0.43, 0.39, 10.0, 10.7, 11.2], "r²SCAN+rVV10": [-0.44, 0.43, 9.5, 10.3, 10.9], "optB88-vdW": [-0.53, 0.29, 11.0, 11.5, 11.9], "RPBE": [-0.49, 0.19, 12.1, 12.4, 12.7], "bonds_at_the_saddle": "Co–C 2.67 Å", "log10_prefactor": 14.1}, {"step": "CO* → CO(g)", "times": "2", "values": "as above"}, {"step": "CoSi2(s) → CoSi(s) + Si*", "reaction_energy_eV": {"rev-vdW-DF2": 0.18, "r²SCAN+rVV10": 0.16, "optB88-vdW": 0.19, "RPBE": 0.08}}, {"step": "(Cp)* + Si* → cyclo[CH(Si)CHCHCHCH]*", "rev-vdW-DF2": [0.09, 0.74, 7.1, 8.5, 9.5], "r²SCAN+rVV10": [0.11, 0.95, 4.8, 6.7, 7.9], "optB88-vdW": [0.14, 0.76, 6.8, 8.3, 9.3], "RPBE": [-0.32, 0.59, 8.7, 9.9, 10.7], "bonds_at_the_saddle": "Si–C 2.54 Å", "log10_prefactor": 15.0}]}, "by_thermodynamics": {"about": "Each reactant's most favourable overall reaction by itself or with the film, whatever its rate, among the calculated solids and this network's gases, by rev-vdW-DF2's free energy at 300 °C.", "CoCp(CO)2": {"reaction": "9 CoSi2(s) + CoCp(CO)2(g) → 10 CoSi(s) + SiO2(s) + 7 SiC(s) + 5/2 H2(g)", "electronic energy, and free energy at 200, 300 and 400 °C with each gas at 1 bar, in eV": {"rev-vdW-DF2": [-9.93, -10.2, -10.16, -10.11], "r²SCAN+rVV10": [-10.56, -10.84, -10.8, -10.74], "optB88-vdW": [-10.26, -10.53, -10.5, -10.44], "RPBE": [-6.83, -7.1, -7.07, -7.01]}, "agreement": "The functionals agree on the sign at 300 °C, where they differ by up to 3.73 eV, or 39% of its mean size."}, "Si2Cl6": {"reaction": "Si2Cl6(g) → 1/2 Si(s) + 3/2 SiCl4(g)", "electronic energy, and free energy at 200, 300 and 400 °C with each gas at 1 bar, in eV": {"rev-vdW-DF2": [-0.11, -0.37, -0.41, -0.46], "r²SCAN+rVV10": [-0.16, -0.42, -0.46, -0.51], "optB88-vdW": [-0.07, -0.33, -0.38, -0.42], "RPBE": [-0.11, -0.38, -0.42, -0.47]}, "agreement": "The functionals agree on the sign at 300 °C, where they differ by up to 0.08 eV, or 19% of its mean size."}, "H2": "none"}, "decomposition_in_the_gas": {"method": "Single points in Gaussian bases in our DFT code, on PBE0-D3(BJ) structures, for the single steps that a search with the learned potential OrbMol-v2 found likeliest. Saddles have transition-state theory's rates, and bonds that break without one a ceiling, from rejoining at every collision. The rates are for 10 Pa of the vapour in 100 Pa of N2, and are forward ones alone, so less is lost where the products rejoin. Surfaces, chains and routes of several steps aren't counted, and can be far faster. Against 5 measured rates of silanes' and aluminium alkyls' eliminations at high pressure, the rates were off by a mean factor of 18.1 in ωB97M-V, 19.8 in PBE0-D3(BJ) and 86.0 in r²SCAN-D4. As free-energy barriers, in ωB97M-V, 8 differences between them of over 0.2 eV (0.68 on average) were 29% off, and 100% had the right sign. So ωB97M-V missed our pass mark (tenfold, with differences under 50% off and 85% right in sign). No transition metal's rate was checked, nor the slowing at low pressure. These rates aren't in the simulation.", "CoCp(CO)2": {"fastest_at_400_°C": "CoCp(CO)2 → CoCp(CO) + CO", "doubts": ["Some of these results are doubtful; see the notes after them."], "log10 of a ceiling on the calculated channels' forward rate per second at 200, 300 and 400 °C": {"ωB97M-V": [4.1, 5.4, 6.0], "PBE0-D3(BJ)": [2.8, 4.5, 5.5], "r²SCAN-D4": [-2.6, 1.0, 3.4], "ωB97M(2)": [-14.5, -8.8, -4.8], "CCSD(T)": [-1.1, 2.2, 4.2]}, "notes_on_the_results": {"doubts": ["The fastest channel, CoCp(CO)2 → CoCp(CO) + CO, needs a change of spin, so its real rate may be lower by many powers of ten.", "ωB97M-V's energy of CoCp(CO)2 → CoCp(CO) + CO is 66 kJ/mol below CCSD(T)'s 187 (both electronic), so the main value is unsure.", "The energy of CoCp(CO)2 → CoCp(CO) + CO by ωB97M(2) lies 108 kJ/mol outside the other functionals' 121 to 201 (all electronic). Either side may be wrong."]}}, "Si2Cl6": {"fastest_at_400_°C": "Si2Cl6 → SiCl4 + SiCl2", "log10 of the calculated channels' forward rate per second at 200, 300 and 400 °C": {"ωB97M-V": [-7.2, -3.5, -1.0], "PBE0-D3(BJ)": [-7.7, -3.9, -1.3], "r²SCAN-D4": [-7.7, -4.0, -1.3], "ωB97M(2)": [-8.3, -4.4, -1.7], "CCSD(T)": [-8.8, -4.8, -2.1]}}, "H2": {"fastest_at_400_°C": "H2 → 2 H", "log10 of a ceiling on the calculated channels' forward rate per second at 200, 300 and 400 °C": {"ωB97M-V": [-39.8, -31.6, -25.8], "PBE0-D3(BJ)": [-38.0, -30.1, -24.5], "r²SCAN-D4": [-39.4, -31.3, -25.6], "ωB97M(2)": [-39.8, -31.6, -25.8], "CCSD(T)": [-40.2, -31.9, -26.1]}}}}, "simulated_growth": {"about": "Simulated every 25 °C. Growth is the metal's atoms a nm² in the last cycle, and counts from 0.15. It's unlimited, as in chemical vapour deposition, if it's over 30 or if a dose of the precursor by itself still deposits over a quarter as much after 200 to 1,900 s of it, on the shared steps, which lack any traps or routes that this cycle's add. That deposit may then still be changing, by tenfold or more. What one reactant deposits otherwise is named at about that share, and etching is a net loss of the metal. Such rates assume an endless supply of gas. Self-limited growth needn't be saturated, since the cycle may clear the residues that stop a reactant by itself. A window is where growth is self-limited, the metal's share of the deposit is within 9 at.% of the film's, the precursor doesn't go on depositing with its residues, and no foreign solid is named. One is named only if it's favoured at the end of every dose (in unlimited growth, of the precursor's), among the elements and the incomplete set of compounds, nearly all binary, that were calculated. The face also has to hold over one atom a nm² of each of its foreign elements, even if only in whole ligands, so a solid may be favoured within a window too. Of several, the one that gains most for each of its atoms is named, though another may be more stable. All four functionals put every checked deposition from a halide, a carbonyl or RuO4 too far uphill, by about half of its enthalpy's mean size, so a lack of growth, or etching, may be false even where they agree.", "doubt": "As the precursor lands, a ligand already lets go of much of its hold on the metal, so its binding includes that, and its first barriers aren't those of the whole molecule. Whether a search finds such a form is partly chance, and can make similar precursors' binding differ by over 2 eV. The precursor's carbon has no sink in the model's main runs, so any that stays shuts the face, and limits the growth by assumption. A lack of deposition by the precursor alone, or a window's upper end, is therefore no sign that it's stable. In the other limit, if its carbon can also become graphite with no barrier, which may be too easy, the precursor alone first goes on depositing at 450 °C in rev-vdW-DF2. Only bare C atoms and chains become graphite, so any other fragments can jam the face, and delay that by over 100 K. At 250 °C in RPBE, where no growth is given, Co starts to deposit within 200 more cycles, though perhaps not as the pure film. A functional was run so long at one temperature at most, so growth may start late at others too.", "rev-vdW-DF2": {"outcomes": {"50 to 150 °C": "no growth of CoSi2", "175 °C": "no growth of CoSi2, with solid C favoured", "200 to 450 °C": "self-limited growth, off the film's composition, with solid C favoured", "475 °C": "self-limited growth, off the film's composition, with solid C favoured; a dose converts or removes nearly all of the main solid within reach, so the amounts may depend on that assumed depth", "500 °C": "self-limited growth, off the film's composition, with solid C favoured", "525 to 650 °C": "self-limited growth, off the film's composition"}, "°C": [100, 150, 200, 250, 300, 350, 400], "Co in a cycle": [0.0068, 0.016, 0.31, 0.61, 1.8, 0.95, 1.3], "Si in a cycle": [0, 0, 0, 0.0084, 0, 0.96, 1.3], "Co from the precursor alone, with no sink for its carbon": [0, 0, 0, 0, 0, 0.0056, 0], "Co from the precursor alone, if its residues can form solids, and its carbon graphite, with no barrier": [0, 0, 0, 0, 0, 0.0054, 0.019], "still_changing_in_the_last_cycle": "125 and 275 °C", "earlier_cycles_that_did_grow_where_the_last_doesn't,_if_ten_or_more": {"150 °C": 23, "175 °C": 16}, "C left in broken ligands by its first dose": [33, 37, 37, 37, 37, 36, 34], "at_175_°C_where_the_cycles_give_no_growth": {"left_on_each_nm2": {"Co*": 5.0, "CHCHCCHCH*": 3.8, "cyclo[CH(Si)CHCHCHCH]*": 3.0, "Co(CO)*": 0.92}, "most_limiting_step": "CO* → CO(g), in the dose and purge of Si2Cl6. Its barrier on the bare face is 1.72 eV. Made ten times faster both ways, it raises the growth a few cycles later from 0.1 to 0.33, the most of 7 tried that pile up no residue. Over the last 20 of 200 more cycles the mean growth is 0.33 with that haste, and 0.1 without."}}, "r²SCAN+rVV10": {"outcomes": {"50 to 200 °C": "no growth of CoSi2", "225 to 375 °C": "no growth of CoSi2, with solid C favoured", "400 to 525 °C": "self-limited growth, off the film's composition, with solid C favoured", "550 to 650 °C": "self-limited growth, off the film's composition"}, "°C": [100, 150, 200, 250, 300, 350, 400], "Co in a cycle": [0, 0.016, 0, 0.0053, 0, 0.017, 0.27], "Si in a cycle": [0, 0, 0, 0, 0, 0.017, 0.27], "Co from the precursor alone, with no sink for its carbon": [0, 0, 0, 0, 0, 0, 0], "Co from the precursor alone, if its residues can form solids, and its carbon graphite, with no barrier": [0, 0, 0, 0, 0, 0, 0], "still_changing_in_the_last_cycle": "175 °C", "C left in broken ligands by its first dose": [37, 38, 39, 40, 40, 40, 40], "at_375_°C_where_the_cycles_give_no_growth": {"left_on_each_nm2": {"Co*": 5.0, "CHCHCCHCH*": 4.4, "cyclo[CH(Si)CHCHCHCH]*": 3.0, "CHCHCH*": 0.5}, "most_limiting_step": "CHCHCCHCH* → CHCHCCH* + CH*, in the dose and purge of H2. Its barrier on the bare face is 1.93 eV. Made ten times faster both ways, it raises the growth a few cycles later from 0.06 to 0.19, the most of 32 tried that pile up no residue. Over the last 20 of 200 more cycles the mean growth is 0.48 with that haste, and 0.058 without."}}, "optB88-vdW": {"outcomes": {"50 to 125 °C": "no growth of CoSi2", "150 °C": "no growth of CoSi2, with solid C favoured", "175 to 350 °C": "self-limited growth, off the film's composition, with solid C favoured", "375 °C": "no growth of CoSi2, with solid C favoured", "400 to 425 °C": "no growth of CoSi2, with solid C favoured; a dose converts or removes nearly all of the main solid within reach, so the amounts may depend on that assumed depth", "450 to 475 °C": "self-limited growth, off the film's composition, with solid C favoured; a dose converts or removes nearly all of the main solid within reach, so the amounts may depend on that assumed depth", "500 °C": "self-limited growth, off the film's composition, with solid C favoured", "525 to 650 °C": "self-limited growth, off the film's composition"}, "°C": [100, 150, 200, 250, 300, 350, 400], "Co in a cycle": [0.015, 0.14, 0.6, 1.3, 1.7, 0.54, 0.034], "Si in a cycle": [0, 0, 0.006, 0, 0, 0.028, 0.024], "Co from the precursor alone, with no sink for its carbon": [0, 0, 0, 0, 0, 0, 0.0087], "Co from the precursor alone, if its residues can form solids, and its carbon graphite, with no barrier": [0, 0, 0, 0, 0, 0, 0.013], "still_changing_in_the_last_cycle": "100 and 275 to 300 °C", "earlier_cycles_that_did_grow_where_the_last_doesn't,_if_ten_or_more": {"125 °C": 27, "150 °C": 16}, "C left in broken ligands by its first dose": [32, 38, 38, 38, 38, 38, 35], "at_150_°C_where_the_cycles_give_no_growth": {"left_on_each_nm2": {"Co*": 5.0, "CHCHCCHCH*": 3.5, "cyclo[CH(Si)CHCHCHCH]*": 2.9, "Co(CO)*": 0.65}, "most_limiting_step": "CO* → CO(g), in the dose and purge of CoCp(CO)2. Its barrier on the bare face is 1.71 eV. Made ten times faster both ways, it raises the growth a few cycles later from 0.14 to 0.25, the most of 7 tried that pile up no residue. Over the last 20 of 200 more cycles the mean growth is 0.25 with that haste, and 0.14 without."}}, "RPBE": {"outcomes": {"50 to 100 °C": "no growth of CoSi2", "125 to 250 °C": "no growth of CoSi2, with solid C favoured", "275 to 375 °C": "self-limited growth, off the film's composition, with solid C favoured", "400 to 650 °C": "self-limited growth, off the film's composition"}, "°C": [100, 150, 200, 250, 300, 350, 400], "Co in a cycle": [0, 0, 0.056, 0.12, 0.36, 0.66, 1.4], "Si in a cycle": [0, 0, 0, 0.0078, 0, 0, 0], "Co from the precursor alone, with no sink for its carbon": [0, 0, 0.011, 0, 0, 0.0052, 0.0063], "Co from the precursor alone, if its residues can form solids, and its carbon graphite, with no barrier": [0, 0, 0.011, 0, 0, 0, 0.021], "still_changing_in_the_last_cycle": "50, 225 to 275 and 325 °C", "earlier_cycles_that_did_grow_where_the_last_doesn't,_if_ten_or_more": {"75 °C": 20, "100 °C": 16, "125 °C": 15, "150 °C": 15, "175 °C": 16, "200 °C": 19, "225 °C": 21, "250 °C": 23}, "C left in broken ligands by its first dose": [15, 18, 13, 10, 9.6, 9.1, 7.7], "at_250_°C_where_the_cycles_give_no_growth": {"left_on_each_nm2": {"Co*": 5.0, "CHCHCCHCH*": 2.9, "cyclo[CH(Si)CHCHCHCH]*": 1.9, "Co(CO)*": 0.082}, "Co in a cycle, as the mean of the last 20 of 200 more": 0.25, "most_limiting_step": "None was confirmed. Making CO* → CO(g) ten times faster both ways raises the growth a few cycles later from 0.12 to 0.19, the most of 8 tried that pile up no residue, but that gain fades. Over the last 20 of 200 more cycles the mean growth is 0.3 with that haste, and 0.25 without. No other step was followed so long."}}, "rev-vdW-DF2, if every adsorbate crowds every other": {"50 to 100 °C": "no growth of CoSi2", "125 to 325 °C": "no growth of CoSi2, with solid C favoured", "350 to 450 °C": "self-limited growth, off the film's composition, with solid C favoured", "475 to 650 °C": "self-limited growth, off the film's composition"}, "rev-vdW-DF2, if a metal atom can join or leave the film with one halogen, as at a kink": {"50 to 150 °C": "no growth of CoSi2", "175 °C": "no growth of CoSi2, with solid C favoured", "200 to 450 °C": "self-limited growth, off the film's composition, with solid C favoured", "475 °C": "self-limited growth, off the film's composition, with solid C favoured; a dose converts or removes nearly all of the main solid within reach, so the amounts may depend on that assumed depth", "500 °C": "self-limited growth, off the film's composition, with solid C favoured", "525 to 650 °C": "self-limited growth, off the film's composition"}}, "one_simulated_cycle": {"about": "Cycle 100 of rev-vdW-DF2's simulation at 300 °C, on each nm². Only the largest amounts are given.", "doses": [{"dose": "CoCp(CO)2", "gases_given_off_less_taken_up": {"CO(g)": 3.5, "CoCp(CO)2(g)": -1.8, "H2(g)": 0.88}, "left_after_its_purge": {"Co*": 5.0, "CoCl*": 5.0, "Co(cyclo[CCHCHCHCH])*": 2.2, "CHCHCCHCH*": 1.6, "CHCHCH*": 0.084}, "change_in_solids": {}}, {"dose": "Si2Cl6", "gases_given_off_less_taken_up": {"C2H2(g)": 0.0065}, "left_after_its_purge": {"Co*": 5.0, "CoCl*": 5.0, "Co(cyclo[CCHCHCHCH])*": 2.2, "CHCHCCHCH*": 1.6, "CHCHCH*": 0.084}, "change_in_solids": {}}, {"dose": "H2", "gases_given_off_less_taken_up": {"H2(g)": -1.8, "CpH(g)": 1.7, "CH3CCH(g)": 0.01}, "left_after_its_purge": {"Co*": 5.0, "CoCl*": 5.0, "CHCHCCHCH*": 1.6, "Co(cyclo[CCHCHCHCH])*": 0.45, "CHCHCH*": 0.084}, "change_in_solids": {"Co(s)": 1.8}}]}, "simulated_window_up_to_400_°C": {"rev-vdW-DF2": "none", "r²SCAN+rVV10": "none", "optB88-vdW": "none", "RPBE": "none", "agreement": "No functional has one.", "rev-vdW-DF2, if every adsorbate crowds every other": "none", "rev-vdW-DF2, if a metal atom can join or leave the film with one halogen, as at a kink": "none", "self-limited growth, without the window's other conditions": {"rev-vdW-DF2": "200 to 400 °C", "r²SCAN+rVV10": "400 °C", "optB88-vdW": "175 to 350 °C", "RPBE": "275 to 400 °C"}}}